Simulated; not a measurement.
{"formula": "C18H15Cl2N3O2", "space_group": "P-1", "property": "relaxed structure and formation energy", "method": {"name": "r²SCAN+rVV10", "program": "dft", "known_error": "On molecular and organic crystals with hydrogen in our tests, none with a Hubbard U, it put 14 formation energies 0.1 eV per atom below their measured enthalpies, and made volumes 5% too small, on average. Its competing phases and elements may have used any of our builds. Put on one zero, their energies agreed within 0.13 meV per atom in nine of ten, but about one magnetic run in fifty ended in another state."}, "notes": ["The hull is built from a list of measured and predicted phases of these elements, in the same method. Most of those were relaxed by a learned potential and then loosely by DFT, which in a few left the potential's cell as it was.", "The formation energy leaves out zero-point energy, which matters with so much hydrogen.", "The cohesive energy is relative to free atoms, and not to free molecules.", "An organic compound can lie far above the hull and still keep, since its bonds change only over high barriers.", "The groups are judged by their atoms' distances, and leave out bonds to metals.", "A label such as C1 counts that element's sites, in the structure's order.", "The formation energy is relative to graphite, H₂ molecules, O₂ molecules, N₂ molecules and Cl₂ molecules.", "Our list of phases has no other structure of this formula, so none was compared.", "In a crystal of molecules, the gap in r²SCAN+rVV10 was typically 35 to 45% narrower than by G₀W₀ in our tests."], "values": {"formation_energy_eV_per_atom": -0.068, "energy_above_hull_meV_per_atom": 342, "cohesive_energy_eV_per_atom": 4.98, "band_gap_eV": 3.25, "gap_is_direct": false, "least_direct_gap_eV": 3.28, "density_g_per_cm3": 1.5, "volume_Å3_per_atom": 10.44, "magnetic_order": "none", "covalent_groups_of_non_metals_per_formula_unit": {"C18H15Cl2N3O2": 1}, "dimensions_of_bonding": 0, "is_polar": false, "nearest_neighbours_Å": {"H–O": 0.99, "C–H": 1.08, "C–O": 1.23, "C–N": 1.29, "C–C": 1.38, "C–Cl": 1.73}, "neighbours": {"C1 and C11": "2 C at 1.39 to 1.40 Å (122° apart) and 1 Cl at 1.73 Å", "C2, C5 and C13": "1 N at 1.29 to 1.42 Å and 2 C at 1.38 to 1.49 Å", "C3, C8, C12, C14, C15, C16, C17 and C18": "1 H at 1.08 Å and 2 C at 1.39 Å (C–C–C 119 to 121°)", "C4": "3 H at 1.09 Å and 1 N at 1.46 Å", "C6 and C7": "3 C at 1.38 to 1.49 Å", "C9": "3 H at 1.09 Å and 1 C at 1.48 Å", "C10": "1 O at 1.23 Å, 1 N at 1.42 Å and 1 C at 1.45 Å", "H1, H3, H4, H5, H6, H7, H8, H9, H10, H11, H12, H13, H14 and H15": "1 C at 1.08 to 1.09 Å", "H2": "1 O at 0.99 Å, facing 1 N at 1.81 Å (O–H···N 156°)", "O1": "1 H at 0.99 Å and 1 N at 1.39 Å", "O2": "1 C at 1.23 Å", "N1": "1 C at 1.29 Å and 1 O at 1.39 Å (C–N–O 115°)", "N2 and N3": "2 C at 1.36 to 1.46 Å and 1 N at 1.40 Å", "Cl1 and Cl2": "1 C at 1.73 Å"}, "lowest_mixture_of_other_formulas": [{"formula": "C", "share_of_atoms": 0.45}, {"formula": "NH4Cl", "space_group": "P-43m", "share_of_atoms": 0.3, "formation_energy_eV_per_atom": -0.706, "structure_is_from": "the Materials Project"}, {"formula": "NH3·H2O", "space_group": "Pbca", "share_of_atoms": 0.175, "formation_energy_eV_per_atom": -0.675}, {"formula": "H2O", "space_group": "R-3", "share_of_atoms": 0.075, "formation_energy_eV_per_atom": -1.067, "structure_is_from": "the Materials Project"}], "energy_above_that_mixture_meV_per_atom": 342}, "structure": {"cell": {"a": 7.718, "b": 8.976, "c": 13.202, "alpha": 74.24, "beta": 78.9, "gamma": 73.05}, "sites": [["C", "2i", -0.0037, 0.0189, 0.3443], ["C", "2i", 0.0279, 0.2973, 0.8404], ["C", "2i", 0.0338, 0.1421, 0.374], ["C", "2i", 0.0714, 0.2351, 0.0299], ["C", "2i", 0.0699, 0.7363, 0.3248], ["C", "2i", 0.0842, 0.7414, 0.213], ["C", "2i", 0.1158, 0.8667, 0.355], ["C", "2i", 0.1957, 0.1133, 0.4155], ["C", "2i", 0.2077, 0.3325, 0.8013], ["C", "2i", 0.2261, 0.7964, 0.1359], ["C", "2i", 0.2776, 0.8433, 0.3963], ["C", "2i", 0.3191, 0.9643, 0.426], ["C", "2i", 0.3322, 0.7448, 0.9556], ["C", "2i", 0.3548, 0.6089, 0.9177], ["C", "2i", 0.3829, 0.3316, 0.2013], ["C", "2i", 0.4076, 0.195, 0.1639], ["C", "2i", 0.4499, 0.8445, 0.9141], ["C", "2i", 0.4961, 0.5719, 0.8388], ["H", "2i", -0.0169, 0.2371, 0.1047], ["H", "2i", 0.0261, 0.5684, 0.5476], ["H", "2i", 0.0643, 0.7425, 0.6347], ["H", "2i", 0.1611, 0.1149, 0.0333], ["H", "2i", 0.1534, 0.3199, 0.0178], ["H", "2i", 0.1966, 0.4604, 0.7887], ["H", "2i", 0.226, 0.2079, 0.4401], ["H", "2i", 0.2586, 0.3005, 0.7255], ["H", "2i", 0.2648, 0.5306, 0.9523], ["H", "2i", 0.3086, 0.2665, 0.856], ["H", "2i", 0.2709, 0.3631, 0.2614], ["H", "2i", 0.318, 0.1157, 0.196], ["H", "2i", 0.4468, 0.9403, 0.457], ["H", "2i", 0.431, 0.9516, 0.9419], ["H", "2i", 0.5132, 0.4659, 0.8098], ["O", "2i", 0.0075, 0.5, 0.6196], ["O", "2i", 0.3565, 0.8415, 0.1454], ["N", "2i", 0.026, 0.629, 0.4049], ["N", "2i", 0.0419, 0.7164, 0.0558], ["N", "2i", 0.1913, 0.7821, 0.0378], ["Cl", "2i", 0.2098, 0.9462, 0.703], ["Cl", "2i", 0.4317, 0.6576, 0.4129]], "relaxed_in": "r²SCAN+rVV10", "before_relaxation": {"source": "a measured one from the Crystallography Open Database", "space_group": "P-1", "cell": {"a": 7.804, "b": 9.123, "c": 13.523, "alpha": 74.31, "beta": 78.47, "gamma": 74.26}, "sites": [["C", "2i", 0.0069, 0.0118, 0.343], ["C", "2i", 0.0288, 0.2932, 0.8344], ["C", "2i", 0.0455, 0.132, 0.3719], ["C", "2i", 0.0731, 0.2247, 0.0197], ["C", "2i", 0.0729, 0.7333, 0.3267], ["C", "2i", 0.0865, 0.7379, 0.2166], ["C", "2i", 0.1191, 0.8626, 0.3557], ["C", "2i", 0.1982, 0.1044, 0.4144], ["C", "2i", 0.2089, 0.3265, 0.7947], ["C", "2i", 0.2306, 0.7872, 0.1411], ["C", "2i", 0.2742, 0.8411, 0.3985], ["C", "2i", 0.314, 0.9605, 0.4272], ["C", "2i", 0.3273, 0.7454, 0.9619], ["C", "2i", 0.3473, 0.6138, 0.9247], ["C", "2i", 0.4019, 0.3206, 0.1963], ["C", "2i", 0.4227, 0.1892, 0.1594], ["C", "2i", 0.4414, 0.8454, 0.9193], ["C", "2i", 0.4818, 0.5824, 0.845], ["H", "2i", 0.0004, 0.2419, 0.0836], ["H", "2i", 0.0227, 0.5645, 0.5674], ["H", "2i", 0.032, 0.7694, 0.6375], ["H", "2i", 0.1254, 0.1149, 0.0266], ["H", "2i", 0.1668, 0.2806, 0.0039], ["H", "2i", 0.2037, 0.4335, 0.793], ["H", "2i", 0.2242, 0.1844, 0.4351], ["H", "2i", 0.246, 0.3088, 0.726], ["H", "2i", 0.2702, 0.5467, 0.9535], ["H", "2i", 0.2936, 0.2587, 0.8395], ["H", "2i", 0.3094, 0.3436, 0.249], ["H", "2i", 0.3444, 0.1231, 0.1878], ["H", "2i", 0.4193, 0.9432, 0.4553], ["H", "2i", 0.4269, 0.9349, 0.9434], ["H", "2i", 0.4938, 0.495, 0.819], ["O", "2i", 0.0023, 0.4991, 0.6205], ["O", "2i", 0.3638, 0.8252, 0.1501], ["N", "2i", 0.0301, 0.6288, 0.4051], ["N", "2i", 0.0384, 0.7195, 0.0636], ["N", "2i", 0.1922, 0.7792, 0.0457], ["Cl", "2i", 0.1919, 0.9527, 0.7065], ["Cl", "2i", 0.4219, 0.6599, 0.4172]]}}, "measured": ["Measured at an unlisted temperature: a = 7.804 Å, b = 9.123 Å, c = 13.523 Å, α = 74.31°, β = 78.47° and γ = 74.26° (Li et al., Acta Crystallographica E, 2003; COD 2202014). The relaxed volume is 5.5% smaller. In the measured cell, the relaxed fractional coordinates put every atom but H within 0.19 Å of its measured place, and every H within 0.43 Å. A measured place of H is often rough, above all where it was found with X-rays, which hardly see H and put it too near the atom that it is bonded to."], "notes_on_the_results": {"notes": ["DFT reaches this structure both by itself and after a learned potential has taken the relaxation's first steps. No distortion of lower symmetry was looked for, except any that an order of spins or orbitals brings, so the crystal may be unstable against one.", "Its volume ends 5% smaller than in the measured structure from which it began. The calculation leaves out thermal and zero-point expansion.", "The strongest bonds, judged by their lengths, form separate C₁₈H₁₅O₂N₃Cl₂ groups, and the shortest contact between those is H–N at 1.81 Å. Between atoms other than H it is O–N at 2.75 Å.", "No moments survive from a start with parallel spins.", "The band gap is indirect, from the zone-boundary point k = (0.5, 0.5, 0.5) to a point near k = (0.08, 0.2, 0.53). The least direct gap lies at a point near k = (0.29, 0.17, 0.51). Here k is in the reciprocal axes of the conventional cell."]}, "run_times": {"relaxation_and_ground_state": ["The learned potential PET-MAD, first guess at the structure, which DFT may not use (80 atoms): 49 s on 4 vCPUs (Intel Xeon).", "r²SCAN+rVV10 single point, 2 runs (80 atoms, spin-polarised): 26 s (18 k-points) and 29 s (12 k-points) on 16 vCPUs (Intel Xeon).", "r²SCAN+rVV10 relaxation, 3 runs (80 atoms): from 39 s (60 k-points, 2 steps) to 48 s (12 k-points, 15 steps) on 16 vCPUs (Intel Xeon), summing to 2.2 min.", "r²SCAN+rVV10 single point with band energies, 3 runs (80 atoms, 18 k-points): from 16 s (bands at 15 k-points) to 44 s (bands at 70 k-points) on 16 vCPUs (Intel Xeon), summing to 97 s.", "Together these used 80 vCPU-minutes."]}}